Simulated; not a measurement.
{"formula": "BaAuAl2", "space_group": "R-3m", "property": "Mössbauer parameters", "of": {"nucleus": "197Au"}, "method": {"name": "r²SCAN", "program": "dft", "known_error": "Those of linear gold(I) were 11 to 38% too small, and those of square-planar gold(III) up to 1.9 mm/s off, most of all where the measured one is near zero. These runs use the DFT code's usual PAW data, as the ground state did."}, "notes": ["The hyperfine field rests on the calculated magnetic order, leaves out its orbital and dipolar parts, which can be as large, and isn't given as a value. It has hardly been tested at this nucleus, and may be several times off.", "Spin–orbit coupling is left out, which can move the gradients at and beside Au. In our tests it moved some heavy elements' by next to nothing, and Bi's in Bi₂Se₃ by over half.", "The gradients are those of the magnetic state, whose order, uneven filling of the orbitals or slight distortion can give a site a gradient or an asymmetry that the structure's symmetry forbids.", "The line was fitted to shifts from −1.47 to +2.45 mm/s, so one outside that range may be further off."], "caution": "The crystal's structure or ground state is in some doubt; see the notes after the results.", "structure": {"cell": {"a": 4.407, "c": 18.645}, "sites": [["Ba", "3a", 0, 0, 0], ["Au", "3b", 0, 0, 0.5], ["Al", "6c", 0, 0, 0.1988]], "relaxed_in": "r²SCAN", "starting_structure": "a calculated one from the Alexandria database"}, "values": {"sites": {"Au": {"isomer_shift_mm_per_s": null, "quadrupole_splitting_mm_per_s": 2.09, "Vzz_1e21_V_per_m2": 19.7, "asymmetry": 0, "Vzz_axis": "along c", "contact_hyperfine_field_T": null}}}, "ground_state": {"method": "r²SCAN", "program": "dft", "energy_above_hull_meV_per_atom": 53, "magnetic_order": "ferromagnetic"}, "notes_on_the_results": {"notes": ["The parameters are for atoms at rest. Velocities are for the γ ray of 77.3 keV. The splitting has the sign of eQVzz, for the ground level's tabulated quadrupole moment Q of +547 mb (Stone, IAEA, INDC(NDS)-0833, 2021).", "At Au the isomer shift comes out as +4.30 mm/s.", "At Au the calculation gives a contact hyperfine field of +17.7 T, counted as positive along the crystal's net spin moment.", "By Löwdin's projections in the DFT code, Au's d orbitals hold 9.54 electrons, and dxy + dx²−y² − (dxz + dyz)/2 − dz² is −0.12, with z along the axis of Vzz. These counts move charge from anions to cations, so they compare only between sites with like neighbours, and to about 0.03 electron. A positive imbalance makes Vzz more positive, but uneven p orbitals, which aren't counted, often outweigh it.", "The isomer shift is against a source in Pt, from the density at the nucleus by a straight line that is fitted to the measured shifts of 12 sites. It misses those by nearly a fifth of their range, so the shift isn't given as a value.", "The remaining notes are on the crystal's structure and ground state.", "Another structure of this formula, one from Alexandria in space group Cmcm, lies 52 meV per atom below the crystal.", "DFT often gives a metal weak moments that the real one lacks, so this one's may not be real."]}, "run_times": {"this_property": ["r²SCAN single point with electric field gradients (4 atoms, 10,584 k-points, spin-polarised): 2.0 min on 16 vCPUs (Intel Xeon).", "r²SCAN single point with electric field gradients on a coarser k-mesh as a check (4 atoms, 4,000 k-points, spin-polarised): 53 s on 4 vCPUs (Intel Xeon).", "r²SCAN single point (4 atoms, 2,646 k-points, spin-polarised): 38 s on 16 vCPUs (Intel Xeon).", "Together these used 45 vCPU-minutes."]}}